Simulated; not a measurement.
{"formula": "HgTl", "space_group": "Pm-3m", "property": "orbital make-up of the electronic states", "method": {"name": "r²SCAN, with Löwdin's projections of the states", "program": "our DFT code", "known_error": "In our tests on 61 crystals, our DFT code and VASP agreed within 0.05 eV on a centre and 1 point on a share nine times in ten, but another choice of orbitals often changes a share by 10 to 60% of itself, and typically moves a centre by 0.1 eV, or by 0.3 for an early metal's d and 0.7 for a metal's p."}, "notes": ["Our DFT code projects the states on free atoms' orbitals, made orthogonal by Löwdin's method, and our own script averages over energy, so counts and shares are approximate.", "A shell's centre is the mean energy of the middle 80% of its filled states, over all its element's atoms, and its marks are the means around their 10% and 90% points. Its count includes its share of the bonds, so a formally empty shell has one too.", "Energies are from the Fermi level, and states are counted down to −17 eV. A shell may have gaps between its marks, so its centre is a mean and needn't be a level. Weight in a distant band can pull a mark far out, and the centre too.", "Densities of states are of both spins, and are converged to about 5%, except beside narrow peaks and in dips. Those at the Fermi level are averaged over about 0.1 eV, so beside a steep edge they take in its tail.", "The rest of the states lies in shells that aren't named, such as most elements' outer s, or in no orbital, as between the atoms. Most metals' empty p shells aren't projected on, so their neighbours' counts and shares take in part of that weight.", "These states are calculated without spin–orbit coupling, which would split Hg 5d and Tl 6p."], "caution": "The crystal's structure or ground state is in some doubt; see the notes after the results.", "values": {"filled_shells": {"Hg 5d": {"electrons_per_atom": 9.9, "centre_eV": -7.35, "lower_mark_eV": -7.8, "upper_mark_eV": -7.0}, "Tl 6s": {"electrons_per_atom": 1.8, "centre_eV": -5.92, "lower_mark_eV": -8.5, "upper_mark_eV": -2.7}, "Tl 6p": {"electrons_per_atom": 1.8, "centre_eV": -3.28, "lower_mark_eV": -7.8, "upper_mark_eV": -0.2}}, "states_at_the_fermi_level_per_eV_per_atom": 0.53, "mean_states_per_eV_per_atom_in_ranges_from_the_fermi_level": {"−1.5 to 0 eV": 0.32, "−0.3 to 0 eV": 0.48, "0 to 0.3 eV": 0.57, "0 to 1.5 eV": 0.47}, "shares_at_the_fermi_level_percent": {"Tl 6p": 75, "Tl 6s": 5, "Hg 5d": 2, "the rest": 18}, "states_at_the_fermi_level_per_eV_per_atom_of_its_element": {"Hg 5d": 0.02, "Tl 6s": 0.053, "Tl 6p": 0.8}}, "structure": {"cell": {"a": 3.833}, "sites": [["Hg", "1a", 0, 0, 0], ["Tl", "1b", 0.5, 0.5, 0.5]], "relaxed_in": "r²SCAN", "starting_structure": "a calculated one from the Materials Project"}, "ground_state": {"method": "r²SCAN", "program": "our DFT code", "energy_above_hull_meV_per_atom": 8, "magnetic_order": "none"}, "notes_on_the_results": {"notes": ["Within 1.5 eV of the Fermi level the density of states, per eV and atom and averaged over about 0.1 eV, is highest (0.59) at +0.10 eV. Within 1.5 eV of the Fermi level it is lowest (0.17) at the lower end of that range.", "The remaining notes are on the crystal's structure and ground state.", "Learned potentials relaxed some other structures of this formula and put them higher, and DFT didn't calculate them, so one may still be lower."]}, "run_times": {"this_property": ["Our DFT code, r²SCAN single point with density of states (2 atoms, 9×9×9 k-mesh, 17×17×17 k-mesh for the density of states): 6 s on 4 vCPUs (AMD EPYC)."]}}